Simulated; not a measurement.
{"step": "Cu(acac)* → Cu(CH3C(O)CHC(CH2)O)* + H*", "abbreviations": {"acac": "acetylacetonate, C5H7O2"}, "face": "θ-CuAl₂(101)", "about": "Part of a network of reactions for the thermal atomic layer deposition of CuAl2 on itself. The slab was cut from the crystal at rev-vdW-DF2's lattice (a = 6.044, c = 4.870 Å), and is 6.3 Å thick, with its lowest 42% of atoms held and Al and Cu outermost. In rev-vdW-DF2 its surface energy is 20% above that of the lowest face that was tried, (001), at chemical potentials midway between those of the film's equilibria with its two neighbouring solids. In rev-vdW-DF2's tests of this slab with Cl, CO and an adatom, a finer k-mesh than the energies' moved an energy of adsorption by up to 0.03 eV (2.5%), a wider cell (where the site was the same) by 0.01 eV (1.1%), and more held layers by 0.11 eV (10.4%), where the percentages are of those energies' mean size. By rev-vdW-DF2's static energies this ending would take up more Al even at the film's Al-poor limit, so a lone fragment here binds to a face that would probably be partly covered. The film is taken to be this form of the crystal, though it may grow in another, or be amorphous.", "method": "Plane-wave PAW DFT in our DFT code. rev-vdW-DF2 made the structures and vibrations, from starts that learned potentials proposed, and r²SCAN+rVV10, optB88-vdW and RPBE are single points on those structures. optB88-vdW is close kin to rev-vdW-DF2, so their agreement shows little, and RPBE has no dispersion, so it binds large fragments too weakly. A star marks what is adsorbed. Each fragment is alone in its cell on a clean face, where a film that grows is crowded and rough. Energies are electronic, with no zero-point energy unless they say so. The slab is Al48Cu24, with its lowest 30 atoms held, in a cell of 1.41 nm² by 25 Å, with a dipole correction. Its k-mesh is 2×2 shifted for structures and 3×3 shifted for energies, which are extrapolated from a Gaussian smearing of 0.2 eV. Each energy had a search for lower electronic states. rev-vdW-DF2's also tested for a magnet, and the other methods have spin only where it found one. Wavenumbers are with the slab held still, so by the reduced mass the stretch of a bond to one of its atoms is too low, by up to about half where that atom is much the lighter. Reactants and products are each at their lowest found, and apart, from runs that aren't among those timed here. Atoms count as bonded within 1.22 times the sum of their covalent radii plus 0.1 Å, and hollows of different stacking aren't told apart.", "search": "The learned potential PET-MAD began 18 scans and 40 guesses with the bonds half made, and refined the lowest, which it also tried at 24 other places. Another learned potential climbed from 32 copies of the lowest tops. DFT tried 4 of the lowest paths, and a lower one may exist. Moves between sites and conformers are taken to be faster than the step. One calculator jumped between all these structures, which is the likely cause of any warning on its trajectory's energy.", "known_errors": ["Against 15 barriers of small molecules on Ru, Rh, Ir and NiAl, derived from measurements (three are those of functionals that match molecular beams, one of them RPBE), the mean absolute error was 0.41 eV (46% of the mean size) in rev-vdW-DF2, 0.50 (55%) in r²SCAN+rVV10, 0.35 (39%) in optB88-vdW and 0.16 (18%) in RPBE. On average rev-vdW-DF2 put the 7 from the gas 0.56 eV (77%) too low, the 5 splittings on the surface 0.29 eV (31%) too low and the 3 recombinations 0.28 eV (22%) too high. In rev-vdW-DF2, 29 differences between them of over 0.2 eV (0.87 on average) were 58% off, and 86% had the right sign. So rev-vdW-DF2 missed our pass mark (0.2 eV and 25%, with differences under 50% off and 85% right in sign). RPBE met it. Trends between faces are barely tested. No measured case had a halogen, a precursor or a large ligand, or was on Mo or a silicide.", "In all 26 whole reactions that were checked against tabulated enthalpies (of metal halides, carbonyls and RuO₄), all four methods put the way from the gaseous precursor to the film too far uphill, by a mean 1.6 to 1.9 eV a molecule (47% to 57% of the mean size). Their spread doesn't show this error, and how it's shared among the steps is unknown.", "A random 162 steps were searched again on PET-MAD alone, about three times as hard and from another seed. In rev-vdW-DF2 its top was over 0.1 eV lower (about 14% of a typical barrier) in 24, and that much higher in 11. Only 10 of the lower ones were converged saddles that lead to the products, and those were at most 0.5 eV lower.", "As a test of the program alone, VASP made r²SCAN+rVV10 single points on the same structures for 1099 steps of smaller fragments without spin. Its barriers differed from our DFT code's by a mean 0.004 eV (0.6% of their mean size), and by at most 0.03."], "outcome": "The top is a saddle that was converged on DFT's forces, with a negative curvature along its mode. DFT relaxations from its two sides gave the structures before and after it. Those could stop at 0.05 eV/Å, so either may be a shelf and no true minimum.", "top_above_the_reactants_eV": {"rev-vdW-DF2": 1.13, "r²SCAN+rVV10": 1.16, "optB88-vdW": 1.16, "RPBE": 1.57, "range": "0.44 eV, 35% of their mean size (0.03 eV without RPBE)"}, "reaction_energy_eV": {"rev-vdW-DF2": 0.29, "r²SCAN+rVV10": 0.29, "optB88-vdW": 0.26, "RPBE": 0.61, "range": "0.35 eV, 97% of their mean size (0.03 eV without RPBE)", "signs": "agree"}, "rates": {"about": "By transition-state theory, at kT/h over the highest in free energy of the top and the two sides, with no tunnelling, diffusion or count of equivalent paths. Where two fragments meet, a constant is per site, and is to be multiplied by both coverages. The adsorbate's atoms vibrate harmonically on a rigid slab, with imaginary modes and those under 50 cm⁻¹ raised to that, which understates the entropy of what is loosely bound.", "°C": [200, 300, 400], "forward": {"rev-vdW-DF2_zero_point_change_to_the_top_eV": -0.19, "rev-vdW-DF2_prefactor_over_the_top_at_300_°C_per_s": "3.6e+11", "log10_rate_constant_per_s": {"rev-vdW-DF2": [1.6, 3.3, 4.6], "r²SCAN+rVV10": [1.2, 3.0, 4.3], "optB88-vdW": [1.2, 3.0, 4.3], "RPBE": [-3.1, -0.6, 1.3], "range": [4.7, 3.9, 3.3], "range_without_RPBE": [0.4, 0.3, 0.3]}}, "backward": {"rev-vdW-DF2_zero_point_change_to_the_top_eV": -0.06, "rev-vdW-DF2_prefactor_over_the_top_at_300_°C_per_s": "6.0e+12", "log10_rate_constant_per_s": {"rev-vdW-DF2": [4.5, 6.0, 7.0], "r²SCAN+rVV10": [4.1, 5.7, 6.8], "optB88-vdW": [3.8, 5.4, 6.6], "RPBE": [3.2, 4.9, 6.1], "range": [1.3, 1.1, 0.9], "range_without_RPBE": [0.7, 0.6, 0.4]}}}, "in_rev-vdW-DF2": {"apart": {"Cu(acac)*": "Cu to 5 Al and 1 Cu; O to 1 Al (×2)", "Cu(CH3C(O)CHC(CH2)O)*": "Cu to 5 Al and 1 Cu; C to 1 Al; O to 1 Al (×2)", "H*": "H to 1 Al and 1 Cu"}, "along_the_path": {"before": {"eV_against_the_top_on_the_structures_mesh": -1.17, "parting_C2–H3_Å": 1.1, "bonded": "Cu to 5 Al and 1 Cu; O to 1 Al (×2)"}, "top": {"eV_against_the_top_on_the_structures_mesh": 0.0, "parting_C2–H3_Å": 1.7, "bonded": "Cu to 5 Al and 1 Cu; H to 1 Al; O to 1 Al (×2); C to 1 Cu"}, "after": {"eV_against_the_top_on_the_structures_mesh": -1.02, "parting_C2–H3_Å": 2.79, "bonded": "Cu to 5 Al and 1 Cu; C to 1 Al; H to 1 Al and 1 Cu; O to 2 Al; C to 1 Cu; O to 1 Al"}}, "at_the_top": {"bonds_to_the_slab_Å": {"Cu1–Al(s)": [2.36, 2.53, 2.59, 2.69, 2.73], "Cu1–Cu(s)": [2.52], "H3–Al(s)": [1.81], "O7–Al(s)": [1.82], "C8–Cu(s)": [2.34], "O15–Al(s)": [1.85]}, "own_bonds_Å": {"C2–C6": 1.4, "C6–O7": 1.33, "C6–C8": 1.45, "C8–C10": 1.4, "C10–C11": 1.49, "Cu1–O15": 2.11, "C10–O15": 1.35}, "bader_charge_e": -2.66, "bader_charges_e": {"Cu1": -0.76, "C2": -0.07, "C6": 0.6, "O7": -1.35, "C8": -0.11, "C10": 0.53, "C11": 0.02, "O15": -1.31}, "work_function_eV": {"clean": 4.6, "with_it": 4.14}, "d_band_centre_of_the_bonded_atoms_when_clean_eV": -3.3, "largest_move_of_a_slab_atom_Å": 0.68, "wavenumbers_cm-1": "1073i 75 86 94 109 119 162 171 181 190 228 259 273 306 391 466 485 550 580 644 690 756 850 882 906 925 989 998 1013 1100 1155 1270 1316 1340 1355 1407 1419 1460 1508 2922 2972 3031 3046 3086 3137", "structure_Å": "Cu1 0.00 0.00 0.26; C2 -3.29 -4.77 2.43; H3 -3.81 -5.74 1.14; H4 -2.75 -5.58 2.93; H5 -4.32 -4.61 2.73; C6 -2.57 -3.65 2.00; O7 -3.23 -2.59 1.52; C8 -1.12 -3.58 2.07; H9 -0.62 -4.46 2.48; C10 -0.40 -2.39 2.10; C11 0.95 -2.31 2.73; H12 1.62 -1.64 2.18; H13 0.84 -1.89 3.75; H14 1.42 -3.30 2.81; O15 -0.93 -1.21 1.72; Al(s) 0.35 0.41 -2.03; Al(s) -1.72 1.76 -0.54; Al(s) 1.43 -2.02 -0.78; Cu(s) 2.45 0.28 -0.27; Al(s) 1.02 2.30 0.04; Al(s) -2.37 -1.33 0.55; Al(s) -5.08 -5.37 -0.10; Cu(s) -0.54 -3.71 -0.20"}}, "notes_on_the_results": {"doubts": ["The minimum just after the top lies 0.22 eV below the products apart, so the way back from there is that much higher."]}, "run_times": ["a search for a fragment's poses with the learned potential PET-MAD (87 atoms): 813 s on 16 vCPUs (AMD EPYC).", "a search for a step's saddles with the learned potential PET-MAD (87 atoms): 1,783 s on 16 vCPUs (Intel Xeon).", "rev-vdW-DF2 search for a saddle and its ends in our DFT code, with the learned potential PET-MAD choosing the steps, 2 runs (87 atoms): 449 to 1,139 s each on 16 vCPUs (AMD EPYC).", "rev-vdW-DF2 relaxation of a slab in our DFT code (72 atoms): 53 s on 16 vCPUs (Intel Xeon).", "rev-vdW-DF2 single point on a slab in our DFT code, with a search for lower electronic states, 3 runs (72 to 87 atoms): 18 to 954 s each on 16 vCPUs (AMD EPYC, Intel Xeon).", "r²SCAN+rVV10 single point on a slab in our DFT code, with a search for lower electronic states, 2 runs (72 to 87 atoms): 191 to 322 s each on 16 vCPUs (AMD EPYC, Intel Xeon).", "optB88-vdW single point on a slab in our DFT code, with a search for lower electronic states, 2 runs (72 to 87 atoms): 32 to 81 s each on 16 vCPUs (Intel Xeon).", "RPBE single point on a slab in our DFT code, with a search for lower electronic states, 2 runs (72 to 87 atoms): 27 to 42 s each on 16 vCPUs (AMD EPYC).", "searches for saddles and their ends with a learned potential, and not DFT (87 atoms): 30 s on one shared H100.", "rev-vdW-DF2 force constants of an adsorbate by finite differences in our DFT code, 3 runs (87 atoms): 475 to 853 s each on 16 vCPUs (AMD EPYC, Intel Xeon)."]}